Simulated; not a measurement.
{"formula": "TlCd(NO2)3", "space_group": "R3", "property": "point defect", "of": {"defect": "interstitial Tl"}, "method": {"name": "HSE06 supercell at one k-point, with the atoms held where r²SCAN left them after a search in PBEsol, and corrected for its size", "program": "VASP 6.6.1, with our DFT code for the band gap and the permittivities, and pydefect 0.10.1 for the correction"}, "notes": ["Charges from +1 to −1 were calculated, in a supercell of 88 atoms whose images lie 10.7 Å apart. There, at one mean-value k-point, away from Γ, VASP relaxed eight defect structures with PBEsol, and then, with r²SCAN, the best at each charge that the defect held. A relaxation stops, often at its first step in the second functional, once it is predicted to gain under 4 meV more in the first or 8 meV in the second, and that gain is counted. One that runs out of steps may have up to 50 meV left. The size correction (after Kumagai and Oba) uses a static permittivity of 10.5 to 10.8 by axis.", "Each charge's spin was chosen at a k-point that splits degenerate levels, and in PBEsol unless another came close there, so a higher one may be the true one. Only its likeliest places were calculated, so a lower one may have been missed. Only the nearest neighbours are listed, so longer bonds may be left out.", "In such a compound of Tl, HSE06's gap may be too wide as well as too narrow, and the levels' depths err with it.", "The remaining notes are on the crystal's structure and ground state.", "The gap of an oxide of Zn, Cd, In or tetravalent Sn in r²SCAN is often half the real one.", "With spin–orbit coupling a gap in r²SCAN is usually too narrow, so it needn't be nearer the real one than the gap without."], "caution": "Some of these results are doubtful; see the notes after them.", "values": {"host_band_gap_eV": 3.85, "stable_charges": null, "transition_levels": [{"charges": "+1/0", "above_valence_band_eV": 2.69, "below_conduction_band_eV": 1.16}, {"charges": "0/-1", "above_valence_band_eV": null, "below_conduction_band_eV": null}]}, "structure": {"cell": {"a": 7.615, "c": 9.151}, "sites": [["Tl", "3a", 0, 0, 0], ["Cd", "3a", 0, 0, 0.4758], ["N", "9b", 0.1699, 0.7814, 0.32], ["O", "9b", 0.0013, 0.7671, 0.2945], ["O", "9b", 0.1119, 0.3764, 0.4265]], "relaxed_in": "r²SCAN", "starting_structure": "a calculated one from the Materials Project"}, "ground_state": {"method": "r²SCAN", "program": "our DFT code", "energy_above_hull_meV_per_atom": 106, "magnetic_order": "none"}, "notes_on_the_results": {"notes": ["VASP then ran HSE06 on three of the defect's structures and on the perfect cell, with the atoms held. Those are the states that were stable in r²SCAN or might become so, and the hybrid hasn't tested any other charge. The valence-band top is the perfect cell's highest level, moved by r²SCAN's step from its k-point to the true top, and the gap of 3.9 eV is HSE06's by our DFT code. These values leave out spin–orbit coupling, which narrows the ground state's gap by 0.14 eV.", "The study in r²SCAN has these doubts. At a charge of −1, but for the move of the conduction-band bottom to HSE06's, electrons are bound hardly more deeply than in the perfect crystal, if at all, and may lie on the host. So that charge isn't counted. A separate search, for the crystal's doping limits, found this defect lower, with a formation energy at the valence-band top of 0.50 eV at a charge of +3. So which charges are stable isn't settled, nor is any level or energy that this undercuts. Whether a charge more negative than 0 is stable isn't known, since that turns on an energy that this method can't give. The hybrid ran only on its structures, so a level beside a charge of +3 and −1 isn't settled here either.", "As the Fermi level rises through the gap, the defect's charge seems to go from +1 to 0, then −1. (+1/0) lies 2.69 eV above the valence-band top and 1.16 eV below the conduction-band bottom. (0/−1) isn't settled, and came out 3.16 eV above the valence-band top and 0.69 eV below the conduction-band bottom.", "Counting from the valence-band top, the study from r²SCAN's energies, in the same gap, has (+1/0) at 2.51 eV; (0/−1) at 2.99 eV. Not all of that study's levels are settled.", "At a charge of +1, it has 5 O at 2.47 to 2.95 Å, 1 N at 2.79 Å and 1 Tl at 2.90 Å, and one Tl atom has moved 1.3 Å away from it. At a charge of 0, with one unpaired electron and 79% of the atoms' spin on one N and one O, it has 4 O at 2.45 to 2.75 Å, 1 N at 2.51 Å and 1 Tl at 2.92 Å, and one Tl atom has moved 1.4 Å away from it. At a charge of −1, with two unpaired electrons and 57% of the atoms' spin on two N, it has 4 O at 2.42 to 2.72 Å, 1 N at 2.53 Å and 1 Tl at 2.93 Å, and one Tl atom has moved 1.3 Å away from it.", "The remaining notes are on the crystal's structure and ground state.", "Learned potentials relaxed some other structures of this formula and put them higher, and DFT didn't calculate them, so one may still be lower."], "on_the_method": {"known_error": "This sort of defect wasn't checked systematically, but donors' levels deeper than 0.1 eV were 0.3 eV from measured ones on average, and anion vacancies' 0.5 eV."}}, "run_times": {"this_property": ["Our DFT code, r²SCAN single point (11 atoms, 250 k-points): 20 s on 4 vCPUs (Intel Xeon).", "Our DFT code, HSE06 single point with band energies (11 atoms, 54 k-points, bands at 2 k-points): 25 s on 16 vCPUs (AMD EPYC).", "Our DFT code, r²SCAN single point with band energies (11 atoms, 128 k-points, bands at 4 k-points): 13 s on 4 vCPUs (Intel Xeon).", "Our DFT code, r²SCAN DFPT Γ-point phonons, permittivity and Born charges with their ground state (11 atoms, 108 k-points, further k-points of its own for the field's response): 20 s on 16 vCPUs (AMD EPYC).", "pydefect, finite-size charge corrections, 10 runs: 2 to 3 s each on 4 vCPUs (AMD EPYC), summing to 25 s.", "Its runs, timed or not, include those on the perfect crystal, and the semilocal search for the defect's structures."]}}